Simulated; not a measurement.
{"formula": "K4(H3PO4)(HSO4)2(SO4)", "space_group": "P1", "property": "elastic stiffness", "method": {"name": "r²SCAN, from the stresses under strains of about 1% with the atoms relaxed, at 0 K", "program": "dft", "known_error": "In our tests of r²SCAN on semiconductors and insulators without moments, the bulk modulus was typically 6% from the measured one (167 crystals), and the shear modulus 4%, mostly too high (57)."}, "notes": ["The constants are the independent ones, in Voigt's notation, with x along a and y in the plane of a and b.", "The first three moduli are a polycrystal's, as Hill's means of Reuss's and Voigt's bounds, and they give the sound speeds and the Debye temperature. The hydrostatic bulk modulus is a single crystal's, in the limit of zero pressure. The minimum conductivity is Cahill's estimate of what vibrations alone would carry in the same solid fully disordered, at high temperature, and isn't the crystal's.", "An elastically stable crystal can still have unstable vibrations.", "The remaining notes are on the crystal's structure and ground state.", "The gap in r²SCAN is typically 20 to 30% too narrow, by our tests."], "structure": {"cell": {"a": 7.181, "b": 7.519, "c": 7.595, "alpha": 70.97, "beta": 88.08, "gamma": 86.21}, "sites": [["K", "1a", 0, 0, 0], ["K", "1a", 0.0646, 0.4779, 0.4498], ["K", "1a", 0.3642, 0.5411, 0.8853], ["K", "1a", 0.6977, 0.9163, 0.5622], ["H", "1a", 0.2779, 0.156, 0.2572], ["H", "1a", 0.4003, 0.716, 0.1423], ["H", "1a", 0.5431, 0.2034, 0.7495], ["H", "1a", 0.6539, 0.7961, 0.2648], ["H", "1a", 0.7729, 0.3199, 0.198], ["P", "1a", 0.4907, 0.0093, 0.0323], ["S", "1a", 0.1596, 0.9533, 0.5003], ["S", "1a", 0.5641, 0.4569, 0.4256], ["S", "1a", 0.897, 0.5168, 0.9532], ["O", "1a", 0.0128, 0.587, 0.0682], ["O", "1a", 0.0021, 0.4734, 0.8035], ["O", "1a", 0.0523, -0.0111, 0.6528], ["O", "1a", 0.0474, 0.8799, 0.3847], ["O", "1a", 0.2131, 0.1572, 0.3771], ["O", "1a", 0.3332, 0.8402, 0.5579], ["O", "1a", 0.3659, 0.1635, 0.063], ["O", "1a", 0.376, 0.839, 0.0347], ["O", "1a", 0.422, 0.5221, 0.2771], ["O", "1a", 0.4675, 0.3894, 0.6086], ["O", "1a", 0.594, 0.0786, 0.8397], ["O", "1a", 0.6501, 0.9333, 0.1764], ["O", "1a", 0.6803, 0.6161, 0.4177], ["O", "1a", 0.6872, 0.3016, 0.3997], ["O", "1a", 0.7271, 0.6358, 0.893], ["O", "1a", 0.8342, 0.3157, 0.0782]], "relaxed_in": "r²SCAN", "starting_structure": "a calculated one from the Materials Project"}, "values": {"bulk_modulus_GPa": 26.6, "shear_modulus_GPa": 13.8, "young_modulus_GPa": 35.2, "poisson_ratio": 0.28, "elastically_stable": true, "elastic_constants_GPa": {"C11": 41.3, "C12": 12.1, "C13": 14.7, "C22": 44.8, "C23": 24.9, "C33": 61.5, "C44": 22.4, "C55": 11.9, "C66": 8.5, "C14": 2.6, "C15": -3.3, "C16": -0.3, "C24": -7.0, "C25": 0.0, "C26": -2.7, "C34": -5.0, "C35": -3.3, "C36": -1.3, "C45": -2.7, "C46": -0.9, "C56": 0.3}, "density_g_per_cm3": 2.34, "hydrostatic_bulk_modulus_GPa": 25.2, "bulk_modulus_bounds_GPa": [25.2, 27.9], "shear_modulus_bounds_GPa": [12.6, 15.0], "universal_anisotropy_index": 1.1, "bulk_over_shear_modulus": 1.93, "young_moduli_along_x_y_z_GPa": [35.2, 31.5, 45.1], "linear_compressibilities_along_x_y_z_per_TPa": [17.7, 14.9, 7.0], "longitudinal_sound_speed_km_per_s": 4.38, "transverse_sound_speed_km_per_s": 2.43, "mean_sound_speed_km_per_s": 2.7, "debye_temperature_K": 339, "minimum_lattice_thermal_conductivity_W_per_m_K": 0.91}, "ground_state": {"method": "r²SCAN", "program": "dft", "energy_above_hull_meV_per_atom": 0, "magnetic_order": "none"}, "run_times": {"this_property": ["r²SCAN relaxation in a fixed cell for the elastic constants, 13 runs (29 atoms, 48 k-points): from 22 s (5 steps) to 34 s (8 steps) on 16 vCPUs (AMD EPYC), summing to 5.9 min."]}}